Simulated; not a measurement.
{"material": "amorphous SiO₂/largely crystalline HfO₂ with an oxide layer of 75% Y and 25% La", "family": "dipole layers between amorphous silica and largely crystalline hafnia", "design": {"dopant": "Y", "codopant": "La", "share": 25}, "added_cations_1e14_per_cm2": {"La": 1.81, "Y": 5.44}, "method": "Learned potentials made this structure. NEP89 quenched the two films, and PET-MAD relaxed them, and then, with every mass set to 25 u, melted the middle of the stack at 5000 K, held it at 3200 K for 4.5 ps, cooled it to 1400 K in 9 ps and then to 100 K, and relaxed it. r²SCAN at 500 eV (PAW, Γ point, dipole correction) then relaxed it for up to 12 steps, towards 0.12 eV/Å. Atoms tagged 0 stayed where the potentials put them, and those tagged 2 moved as one body. The undoped stacks' and crystalline oxides' values were calculated beforehand in the DFT code, with the same PAW files. A threshold shift is the vacuum step of a blank, which is the same stack with a layer of HfO₂, less this stack's.", "check_against_measurements": "This method missed its check: for six elements, differences between mean shifts were 0.32 V off, where 0.25 was allowed and predicting no change gives 0.44. That supports a large change's direction, and not its size. The other quantities are unchecked. Measured with Y alone, in other stacks: −0.14 V for 0.1 nm of its oxide, and −0.22 V for 0.7 nm (Zheng et al., IEEE Transactions on Electron Devices, 2022).", "limits": "There is no silicon channel, gate metal or fixed charge, and the layer was put at the interface by hand. The potentials have no explicit long-range electrostatics. PET-MAD's energies favour large dipoles more than r²SCAN's do, so it probably exaggerates differences between layers. The slab's free faces can set its gap. The melt's height is fixed by an assumed volume for each oxide, which the added thickness mostly repeats.", "note": "This is one small glass. Its step scatters from glass to glass by 0.6 to 1.2 V, depending on the layer, so only the mean of many is a prediction. A state's shares are as the DFT code divides it among the atoms, and another division would give other shares.", "zero_of_the_shifts": "The blank only adds HfO₂ to HfO₂, which should shift nothing, yet its vacuum step lies 0.26 ± 0.05 V from that of the stack with no layer, for an unknown cause. So the zero of these shifts is unsure by about that much, and those from the blank were mostly more negative than the measured ones.", "threshold_shift_of_all_cells_V": {"mean": -0.357, "standard_error": 0.072, "cells": 128, "mean_from_the_stack_with_no_layer": -0.092}, "r2SCAN": {"vacuum_step_hafnia_less_silica_eV": -0.789, "slab_gap_eV": 3.799, "highest_filled_state_shares": {"O": 0.95, "Si": 0.0, "Hf": 0.04, "Y": 0.0, "La": 0.0}, "lowest_empty_state_shares": {"O": 0.47, "Si": 0.0, "Hf": 0.52, "Y": 0.0, "La": 0.0}, "threshold_shift_V": -0.735, "largest_force_left_eV_per_angstrom": 0.109, "dopants": {"La": {"effective_coordination_number": 5.97, "oxygen_bond_angstrom": 2.488, "share_of_its_oxygens_on_Si": 0.36, "share_of_its_oxygens_on_Hf": 0.64}, "Y": {"effective_coordination_number": 4.6, "oxygen_bond_angstrom": 2.232, "share_of_its_oxygens_on_Si": 0.46, "share_of_its_oxygens_on_Hf": 0.69}}, "Si_O_Si_bridges": 39, "oxygens_on_one_Si": 17, "O_O_bonds": 0}, "structure_from_the_learned_potentials": {"cell_angstrom": [10.5, 10.5, 29.0], "elements": "O Si Si O O O Si O O O O Si O Si Si O Si Si O O O Si Si O O O O O O O O O Si O O O Si Si O O O Si O O O O Si O Si O Si O O O O Si O O Si Si O O Si Si O O Si O Si O O O Hf O O Hf O O Hf O O O Hf Hf Hf O O Hf O O Hf O O Hf O O O Hf O O O O O O Hf Hf O O O O O O O O O O O Hf Hf O O O O O O Hf Hf O O Hf O O Hf Hf Hf O O O O Hf O Hf Hf Hf O O Y O Y O Y O O O La Y O Y O O La O O Y", "tags": "11011110011110101111101110110111100101000000001100000110011111001001000012212211222112212211122211111112211121121222122111212212221122222111122111111111111111111111", "positions_angstrom": [[1.461, 2.733, 9.701], [1.808, 8.11, 9.274], [0.545, 3.571, 8.689], [0.695, 2.427, 12.182], [10.34, 4.705, 9.701], [7.914, 1.704, 9.468], [7.422, 2.833, 10.564], [4.433, 6.752, 5.102], [5.133, 9.379, 5.598], [7.379, 9.72, 9.444], [4.865, 5.487, 9.344], [9.903, 6.02, 10.508], [9.429, 0.725, 13.01], [8.955, 9.348, 6.739], [4.17, 9.689, 17.699], [5.259, 4.156, 5.158], [1.197, 7.802, 12.187], [9.715, 9.946, 12.05], [2.779, 7.482, 12.101], [4.6, 4.567, 12.58], [8.978, 5.983, 11.801], [8.358, 6.497, 7.993], [4.763, 2.965, 12.31], [0.235, 3.035, 16.478], [8.62, 2.896, 11.645], [4.256, 7.725, 7.54], [8.838, 6.798, 9.488], [0.581, 7.298, 10.591], [6.817, 6.023, 7.916], [2.047, 5.019, 17.339], [0.703, 9.339, 12.346], [8.634, 8.769, 12.212], [5.699, 9.992, 9.263], [9.848, 2.943, 7.715], [9.446, 10.3, 7.953], [5.081, 2.219, 13.686], [4.066, 5.213, 5.536], [1.88, 3.111, 11.292], [5.896, 3.523, 7.569], [5.955, 1.586, 5.643], [10.474, 4.151, 5.426], [6.244, 3.152, 6.023], [1.408, 8.662, 7.776], [2.59, 8.597, 5.535], [10.284, 9.016, 5.813], [8.441, 7.936, 7.313], [9.652, 3.846, 15.514], [9.689, 0.008, 10.514], [6.064, 0.06, 6.257], [7.864, 3.404, 5.836], [1.165, 8.214, 6.243], [2.559, 4.74, 5.089], [1.379, 4.453, 7.592], [6.005, 2.692, 11.28], [3.328, 2.449, 11.643], [1.242, 4.994, 6.04], [0.971, 6.608, 6.072], [2.505, 6.654, 9.098], [9.686, 2.309, 12.717], [8.647, 0.255, 9.316], [5.058, 0.336, 10.428], [7.238, 4.232, 9.714], [9.262, 3.897, 6.5], [3.867, 6.323, 8.329], [5.373, 8.442, 9.787], [5.434, 0.229, 7.756], [4.122, 8.143, 5.942], [2.422, 9.221, 10.159], [6.134, 4.733, 8.63], [9.126, 5.378, 7.142], [7.634, 10.082, 6.1], [3.843, 5.244, 7.135], [2.424, 3.414, 16.166], [5.566, 7.588, 22.094], [5.564, 10.311, 21.901], [9.438, 3.731, 18.368], [9.065, 7.588, 22.093], [7.317, 5.102, 23.856], [3.023, 5.605, 13.098], [9.47, 7.29, 17.458], [9.068, 10.311, 21.902], [0.314, 2.661, 23.906], [9.065, 3.809, 23.483], [9.099, 7.196, 19.401], [6.322, 9.066, 20.162], [3.814, 5.102, 23.856], [9.063, 2.337, 22.093], [5.397, 7.907, 14.647], [3.814, 7.91, 23.908], [7.315, 2.66, 23.911], [9.09, 0.293, 19.544], [0.491, 1.129, 20.226], [9.455, 0.326, 17.529], [9.066, 9.058, 23.485], [0.316, 7.91, 23.907], [0.316, 10.353, 23.858], [10.014, 5.398, 15.339], [2.083, 5.624, 19.297], [7.836, 9.002, 18.757], [10.264, 9.059, 19.618], [6.09, 3.586, 18.8], [2.035, 7.35, 18.302], [2.433, 1.467, 15.361], [0.314, 5.103, 23.856], [2.066, 3.808, 23.482], [8.85, 9.024, 16.749], [3.58, 4.046, 19.484], [2.366, 2.141, 17.982], [7.315, 10.351, 23.858], [3.736, 1.459, 20.214], [7.53, 8.667, 15.327], [9.067, 5.062, 21.898], [4.911, 0.656, 17.478], [2.066, 10.311, 21.901], [5.566, 5.062, 21.9], [5.566, 2.337, 22.095], [7.088, 7.051, 20.29], [5.566, 3.809, 23.483], [7.315, 6.473, 22.382], [0.697, 6.912, 13.414], [7.193, 0.404, 20.293], [0.434, 6.597, 20.252], [2.066, 2.336, 22.093], [4.683, 9.079, 19.13], [3.815, 2.661, 23.909], [3.815, 1.222, 22.384], [4.566, 2.382, 18.517], [7.316, 7.91, 23.91], [2.064, 5.062, 21.9], [2.065, 9.058, 23.484], [0.709, 3.984, 19.42], [3.696, 6.838, 14.652], [0.314, 6.472, 22.382], [5.566, 9.058, 23.485], [0.314, 1.222, 22.383], [2.065, 7.588, 22.092], [3.815, 10.352, 23.859], [8.564, 5.298, 19.017], [6.582, 6.167, 14.948], [1.932, 2.464, 19.88], [5.555, 6.101, 17.919], [7.314, 1.222, 22.384], [3.815, 6.473, 22.382], [5.417, 5.326, 19.64], [2.232, 4.55, 14.59], [1.912, 4.684, 11.622], [6.231, 4.706, 16.495], [5.915, 7.725, 12.627], [7.158, 7.735, 10.94], [2.558, 9.912, 17.913], [4.478, 0.806, 15.098], [4.569, 9.642, 13.774], [4.561, 8.942, 16.341], [3.782, 6.47, 20.28], [8.664, 6.849, 14.007], [1.025, 0.483, 16.68], [8.739, 2.258, 19.259], [1.833, 8.841, 19.849], [9.434, 3.094, 14.104], [0.155, 9.107, 15.838], [1.485, 6.915, 16.013], [4.442, 3.257, 16.586], [8.328, 3.771, 16.499], [4.164, 9.25, 11.636]]}, "structure_after_r2SCAN": {"cell_angstrom": [10.5, 10.5, 29.0], "elements": "O Si Si O O O Si O O O O Si O Si Si O Si Si O O O Si Si O O O O O O O O O Si O O O Si Si O O O Si O O O O Si O Si O Si O O O O Si O O Si Si O O Si Si O O Si O Si O O O Hf O O Hf O O Hf O O O Hf Hf Hf O O Hf O O Hf O O Hf O O O Hf O O O O O O Hf Hf O O O O O O O O O O O Hf Hf O O O O O O Hf Hf O O Hf O O Hf Hf Hf O O O O Hf O Hf Hf Hf O O Y O Y O Y O O O La Y O Y O O La O O Y", "tags": "11011110011110101111101110110111100101000000001100000110011111001001000012212211222112212211122211111112211121121222122111212212221122222111122111111111111111111111", "positions_angstrom": [[1.452, 2.687, 9.662], [1.792, 8.102, 9.267], [0.545, 3.571, 8.689], [0.713, 2.35, 12.142], [10.335, 4.695, 9.689], [7.862, 1.672, 9.376], [7.424, 2.802, 10.487], [4.433, 6.752, 5.102], [5.133, 9.379, 5.598], [7.372, 9.69, 9.417], [4.867, 5.487, 9.345], [9.887, 5.998, 10.497], [9.401, 0.688, 12.988], [8.955, 9.348, 6.739], [3.96, 9.581, 17.553], [5.259, 4.156, 5.158], [1.179, 7.774, 12.144], [9.68, 9.909, 12.026], [2.754, 7.441, 12.046], [4.595, 4.498, 12.547], [8.95, 5.946, 11.774], [8.358, 6.497, 7.993], [4.767, 2.905, 12.246], [0.062, 2.909, 16.327], [8.674, 2.832, 11.497], [4.256, 7.725, 7.54], [8.844, 6.792, 9.48], [0.561, 7.279, 10.561], [6.817, 6.023, 7.916], [1.867, 4.887, 17.184], [0.668, 9.304, 12.325], [8.595, 8.737, 12.161], [5.7, 9.987, 9.25], [9.848, 2.943, 7.715], [9.446, 10.3, 7.953], [5.073, 2.131, 13.607], [4.066, 5.213, 5.536], [1.882, 3.049, 11.242], [5.896, 3.523, 7.569], [5.955, 1.586, 5.643], [10.474, 4.151, 5.426], [6.244, 3.152, 6.023], [1.408, 8.662, 7.776], [2.59, 8.597, 5.535], [10.284, 9.016, 5.813], [8.441, 7.936, 7.313], [9.509, 3.773, 15.382], [9.657, 0.006, 10.503], [6.064, 0.06, 6.257], [7.864, 3.404, 5.836], [1.165, 8.214, 6.243], [2.559, 4.74, 5.089], [1.379, 4.453, 7.592], [6.021, 2.673, 11.224], [3.338, 2.398, 11.566], [1.242, 4.994, 6.04], [0.971, 6.608, 6.072], [2.502, 6.654, 9.09], [9.682, 2.253, 12.62], [8.626, 0.238, 9.295], [5.085, 0.325, 10.431], [7.257, 4.225, 9.683], [9.262, 3.897, 6.5], [3.867, 6.323, 8.329], [5.348, 8.437, 9.741], [5.434, 0.229, 7.756], [4.122, 8.143, 5.942], [2.372, 9.225, 10.159], [6.134, 4.733, 8.63], [9.126, 5.378, 7.142], [7.634, 10.082, 6.1], [3.843, 5.244, 7.135], [2.239, 3.29, 15.996], [5.341, 7.419, 21.891], [5.34, 10.142, 21.698], [9.24, 3.585, 18.201], [8.841, 7.418, 21.89], [7.093, 4.932, 23.652], [3.008, 5.546, 13.013], [9.223, 7.166, 17.26], [8.843, 10.142, 21.698], [0.09, 2.492, 23.702], [8.841, 3.639, 23.279], [8.876, 7.05, 19.196], [6.1, 8.931, 19.986], [3.59, 4.933, 23.653], [8.839, 2.168, 21.89], [5.326, 7.857, 14.572], [3.59, 7.741, 23.705], [7.09, 2.491, 23.708], [8.867, 0.183, 19.353], [0.27, 0.978, 20.026], [9.263, 0.243, 17.342], [8.842, 8.888, 23.281], [0.091, 7.741, 23.704], [0.092, 10.183, 23.655], [9.933, 5.312, 15.255], [1.878, 5.482, 19.136], [7.614, 8.882, 18.583], [10.041, 8.927, 19.376], [5.894, 3.497, 18.585], [1.842, 7.215, 18.16], [2.258, 1.362, 15.169], [0.09, 4.933, 23.653], [1.842, 3.638, 23.279], [8.65, 8.938, 16.622], [3.377, 3.905, 19.309], [2.176, 2.002, 17.798], [7.091, 10.181, 23.655], [3.522, 1.309, 20.022], [7.313, 8.638, 15.205], [8.843, 4.892, 21.695], [4.71, 0.539, 17.34], [1.842, 10.141, 21.698], [5.342, 4.893, 21.697], [5.342, 2.168, 21.892], [6.848, 6.893, 20.073], [5.342, 3.639, 23.28], [7.09, 6.304, 22.179], [0.671, 6.854, 13.34], [6.968, 0.267, 20.105], [0.201, 6.453, 20.05], [1.842, 2.167, 21.89], [4.441, 8.972, 18.995], [3.591, 2.492, 23.706], [3.591, 1.052, 22.181], [4.365, 2.282, 18.355], [7.092, 7.74, 23.707], [1.84, 4.892, 21.696], [1.841, 8.888, 23.28], [0.5, 3.834, 19.248], [3.644, 6.725, 14.576], [0.09, 6.303, 22.178], [5.342, 8.889, 23.281], [0.09, 1.053, 22.18], [1.84, 7.419, 21.888], [3.591, 10.182, 23.656], [8.353, 5.158, 18.816], [6.521, 6.1, 14.826], [1.719, 2.309, 19.688], [5.29, 5.977, 17.688], [7.09, 1.053, 22.181], [3.59, 6.304, 22.179], [5.237, 5.23, 19.424], [2.157, 4.467, 14.441], [1.91, 4.624, 11.535], [6.039, 4.588, 16.287], [5.84, 7.719, 12.546], [7.108, 7.707, 10.897], [2.341, 9.775, 17.691], [4.336, 0.757, 14.991], [4.421, 9.576, 13.714], [4.414, 8.804, 16.24], [3.58, 6.328, 20.089], [8.599, 6.798, 13.977], [0.825, 0.364, 16.454], [8.499, 2.14, 19.097], [1.606, 8.731, 19.652], [9.34, 3.087, 13.945], [-0.07, 8.968, 15.659], [1.421, 6.817, 15.883], [4.251, 3.105, 16.4], [8.157, 3.681, 16.313], [4.128, 9.232, 11.586]]}, "run_times": ["melt and quench of 2 cells with the learned potential PET-MAD, 64 runs (164 atoms): 2,254 to 5,238 s each on 4 vCPUs (AMD EPYC, Intel Xeon).", "r²SCAN relaxation, 128 runs (164 atoms): 128 to 759 s each on 16 vCPUs (AMD EPYC, Intel Xeon).", "HSE06 single point, 4 runs (164 atoms): 476 to 512 s each on 16 vCPUs (AMD EPYC)."]}